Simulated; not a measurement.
{"film": "amorphous In–Zn oxide (In:Zn = 1:3)", "defect": "one H in an oxygen vacancy", "method": "Plane-wave PAW DFT in VASP 6.6.1, with the potentials In_d, Ga_d_GW, Zn, O and H, at 450 eV, in a periodic amorphous cell of about 72 metal atoms, made self-consistent at the one k-point (¼, ¼, ¼). Each run begins with a rough one in PBEsol, which in a charged cell gives a BRMIX warning, as it starts from neutral atoms. Every run is a single point at a structure that r²SCAN relaxed in our DFT code, in a cell that a learned potential had quenched. A defect's structure is a minimum from a search about one site. It needn't be the lowest there, nor its charge the stable one. The cell has one defect for about 100 O, and a uniform background cancels any charge. Its O are matched to the perfect film's by the least movement, which also names any vacant site, and a distance from the defect is from the nearest of that site and its H. r²SCAN and LAK are meta-GGAs, and HSE06 is a screened hybrid. A quadrupole coupling, as NMR sees it, is C_Q = eQV_zz/h, where V_zz is the largest principal value in size of the electric field gradient at the nucleus, with the atoms at rest and no spin. η is that tensor's asymmetry, from 0 to 1, and near 1 the sign of C_Q means little. Q is 2.85783 for ²H, −25.58 for ¹⁷O, 772 for ¹¹⁵In, 107 for ⁷¹Ga and 122 for ⁶⁷Zn, in mb (Pyykkö, Mol. Phys. 116, 1328, 2018), the last good to 8%. The cores are frozen, so their polarisation is left out. The atoms described are any H, any hydroxyl's O, the nearest metal to any H on metal and, where electrons are trapped, the nearby metal or pair of metals whose spheres gain most s electrons in r²SCAN. Beside an H, those must also match the metals that hold the electrons in our DFT code. If that leaves no O or no metal, the most changed one is added, which is that within 4 Å whose 1s level the defect moves most, up or down. In, Ga and Zn count as bonded to O within 2.65, 2.35 and 2.5 Å, and to H within 2.45, 2.2 and 2.25, and H to O within 1.3.", "film's_making": "The film is modelled by 7 cubic, periodic and stoichiometric cells of 153 atoms, with no surface and no hydrogen of their own. A learned potential cooled each from a melt, at 30 K/ps from 1,900 to 700 K, at no pressure. Most compositions were cooled more slowly, but those like this one then tend to crystallise. 3 more of this film's cells were dropped for beginning to crystallise. r²SCAN relaxed the cells to zero pressure, though a cube keeps a shear stress of about 1 GPa, and aged them: it put a vacancy (neutral, and +2) or a proton at each O, or a hydride beside each metal atom, relaxed, undid that and relaxed again, and kept any form that was over 0.04 eV lower with no O–O or metal–metal bond. A wider search can still find lower ones. A sputtered or ALD film isn't made so, and its structure may differ.", "known_errors": "Against PySCF's r²SCAN with all electrons in 11 small molecules, the gradients at In, Ga and Zn were on average 10 to 12% too small with the usual potentials, and 2 to 4% with semicore ones, which free the next s and p shells. With either they were about 4% too small at O, and 3% too large at H. In four cells of amorphous InGaZnO₄, semicore potentials raised In's by 10%, Ga's by 9% and Zn's by 4%. No value here is corrected for that. In five defects' cells with the usual potentials, a cutoff of 600 eV or four k-points moved an element's in r²SCAN by under 1% on average. No larger cell was tried, and no second code has repeated a film.", "lab_check": "Against seven measured couplings of Zn, Ga and O in crystalline oxides and hydroxides, r²SCAN's median miss was 20%, which misses our bar of 15%, LAK's 20% and HSE06's 18%. r²SCAN's were 20 to 26% too small at three Ga, 43% at the one Zn, and up to 17% too large at three O. With semicore potentials, which we tried afterwards, its median miss was 18%. We found none at In or H, or in a film.", "series": "Quadrupole couplings: single H atoms in oxygen vacancies in amorphous In–Zn oxide (In:Zn = 1:3)", "cell": {"name": "cell 4, site 100", "atoms_with_no_defect": "In18 Zn54 O81", "side_Å": 12.36, "film's_density_g/cm³": 6.03}, "charge": "−1", "hydrogen_is": "H on metal", "metals_about_the_vacant_site_in_the_perfect_film": "InZn3", "atoms_within_4_Å_of_the_defect_or_described_below,_by_their_numbers_in_this_cell,_xyz_in_Å": "the vacant site: 0.32 0.40 -0.16; H 152: 0.00 0.00 0.00; Zn 63: 0.72 -1.51 -0.35; Zn 49: -1.71 -0.10 0.09; Zn 18: 1.98 2.01 0.54; In 10: 0.94 0.85 -2.50; O 96: 1.96 -0.90 -1.76; O 120: 2.28 2.07 -1.38; O 84: -2.09 1.89 0.57; O 144: 1.10 1.78 2.29; O 131: -0.53 -2.79 -0.97; O 76: -2.37 -1.51 1.28; O 108: -0.84 2.23 -2.37; Zn 36: -0.86 2.22 2.09; O 91: -2.81 -0.15 -1.48; O 132: 0.12 -1.38 2.92; O 89: 2.08 -2.59 0.65; Zn 52: 0.81 0.27 3.46; O 110: -0.32 -0.55 -3.56; Zn 64: -1.88 0.66 -3.04; Zn 26: 1.90 -2.06 2.55; O 113: -2.02 0.97 3.10; O 123: 1.56 3.96 0.75; In 17: -1.49 -3.50 0.75; Zn 68: 3.96 0.91 -1.49; Zn 39: 3.34 -2.13 -0.73; In 13: -2.42 3.14 -1.13", "about_this_form": ["A wider search in r²SCAN has since found a lower form at this site and charge.", "In r²SCAN this form's highest filled level lies over the conduction edge or within 0.3 eV of it, so in a larger cell the band may take its electrons.", "Its H is bonded as at charge +1, and metals nearby trap the two further electrons. Except in Ga-rich films with no In, such forms nearly always lie over their site's form at +1 in HSE06, even with the Fermi level at the conduction edge.", "The film doesn't go back once this defect is undone, so its changes include a lasting rearrangement."], "nuclei": [{"nucleus": "²H of atom 152", "is": "an H on metal", "neighbours_(and_how_many_O_each_metal_has)": "Zn at 1.71 Å (3 O), Zn at 1.72 Å (3 O); nearest O at 2.79 and 2.88 Å", "C_Q_MHz": {"r²SCAN": 0.041, "LAK": 0.042, "HSE06": 0.043}, "η": {"r²SCAN": 0.77, "LAK": 0.77, "HSE06": 0.78}}, {"nucleus": "¹⁷O of atom 131", "is": "the most changed O within 4 Å", "neighbours_(and_how_many_O_each_metal_has)": "Zn at 1.89 Å (3 O), In at 2.09 Å (4 O), In at 2.13 Å (6 O)", "from_the_defect_Å": 3.0, "in_the_perfect_film": "Zn at 1.94 Å (4 O), Zn at 2.05 Å (4 O), In at 2.12 Å (6 O), In at 2.21 Å (6 O)", "moved_from_there_Å": 0.08, "in_the_perfect_film_in_r²SCAN": {"C_Q_MHz": -0.97, "η": 0.89}, "C_Q_MHz": {"r²SCAN": 4.92, "LAK": 4.53, "HSE06": 5.15}, "η": {"r²SCAN": 0.74, "LAK": 0.75, "HSE06": 0.72}}, {"nucleus": "⁶⁷Zn of atom 63", "is": "the nearest metal to an H on metal", "neighbours": "O at 1.89, 1.99 and 2.00 Å; H at 1.71 Å; nearest metal Zn at 2.72 Å", "from_the_defect_Å": 1.71, "in_the_perfect_film": "O at 1.94, 1.98, 1.99 and 2.08 Å; nearest metal Zn at 2.69 Å", "moved_from_there_Å": 0.19, "in_the_perfect_film_in_r²SCAN": {"C_Q_MHz": 19.8, "η": 0.45}, "C_Q_MHz": {"r²SCAN": 16.8, "LAK": 17.0, "HSE06": 17.2}, "η": {"r²SCAN": 0.73, "LAK": 0.7, "HSE06": 0.73}}, {"nucleus": "¹¹⁵In of atom 17", "is": "a metal with a share of the trapped electrons", "neighbours": "O at 2.09, 2.22, 2.25 and 2.47 Å; nearest metal Zn at 2.91 Å", "from_the_defect_Å": 3.88, "in_the_perfect_film": "O at 2.12, 2.15, 2.15, 2.16, 2.18 and 2.35 Å; nearest metal Zn at 2.95 Å", "moved_from_there_Å": 2.23, "s_electrons_gained_in_r²SCAN": 0.2, "in_the_perfect_film_in_r²SCAN": {"C_Q_MHz": 135, "η": 0.97}, "C_Q_MHz": {"r²SCAN": -250, "LAK": -268, "HSE06": -275}, "η": {"r²SCAN": 0.76, "LAK": 0.67, "HSE06": 0.73}}], "other_atoms_within_4_Å": {"columns": "the atom (and its neighbours), its distance from the defect in Å, C_Q in MHz in the perfect film in r²SCAN, the same here in r²SCAN, LAK and HSE06, and η here in r²SCAN", "rows": ["Zn 49 (3 O and 1 H, was 4 O) 1.72 13.1 17.6 17.9 17.9 0.50", "Zn 18 (4 O, was 5 O) 2.42 14.3 24.5 24.8 24.9 0.91", "In 10 (5 O, was 6 O) 2.46 130 327 324 345 0.23", "O 96 (InZn3) 2.64 4.27 4.86 4.63 5.00 0.44", "O 120 (In2Zn2, was In3Zn2) 2.84 1.05 1.59 1.50 1.66 0.39", "O 84 (InZn3) 2.88 1.28 -1.34 -1.19 -1.52 0.21", "O 144 (InZn4) 2.91 1.28 1.82 1.70 1.83 0.86", "O 76 (In3Zn) 3.09 3.19 1.26 1.18 1.12 0.54", "O 108 (In2Zn2) 3.10 3.39 3.16 2.91 3.38 0.64", "Zn 36 (4 O) 3.12 24.1 -16.7 -17.0 -17.4 0.94", "O 91 (InZn3, was In2Zn2) 3.17 1.55 2.43 2.29 2.51 0.80", "O 132 (InZn2) 3.24 3.68 4.26 3.88 4.52 0.56", "O 89 (InZn3) 3.39 2.33 2.26 2.05 2.40 0.04", "Zn 52 (4 O) 3.57 40.9 42.0 42.6 42.6 0.28", "O 110 (In3Zn) 3.59 3.44 2.90 2.82 3.05 0.87", "Zn 64 (4 O) 3.64 -16.4 -20.6 -20.8 -21.5 0.85", "Zn 26 (4 O) 3.79 -12.8 14.1 14.2 14.2 0.75", "O 113 (InZn3) 3.82 -1.36 1.42 1.35 1.49 0.16", "O 123 (In2Zn2) 3.87 3.01 3.47 3.18 3.69 0.57", "Zn 68 (4 O) 3.91 18.1 -15.5 -15.7 -15.8 0.88", "Zn 39 (4 O) 3.98 19.2 24.3 24.8 24.8 0.73", "In 13 (5 O) 3.99 -158 -150 -149 -160 0.78"]}, "run_times": ["r²SCAN ground state, with core levels and field gradients, in VASP, 2 runs (153 atoms): 417 to 452 s each on 16 vCPUs (AMD EPYC).", "LAK ground state, with core levels and field gradients, in VASP (153 atoms): 439 s on 16 vCPUs (Intel Xeon).", "HSE06 ground state, with core levels and field gradients, in VASP (153 atoms): 2,459 s on 16 vCPUs (AMD EPYC)."]}